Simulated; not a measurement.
{"formula": "C16H13Br2ClN2O3", "space_group": "P2_1", "property": "relaxed structure and formation energy", "method": {"name": "r²SCAN+rVV10", "program": "dft", "known_error": "On molecular and organic crystals with hydrogen in our tests, none with a Hubbard U, it put 14 formation energies 0.1 eV per atom below their measured enthalpies, and made volumes 5% too small, on average. Its competing phases and elements may have used any of our builds. Put on one zero, their energies agreed within 0.13 meV per atom in nine of ten, but about one magnetic run in fifty ended in another state."}, "notes": ["The hull is built from a list of measured and predicted phases of these elements, in the same method. Most of those were relaxed by a learned potential and then loosely by DFT, which in a few left the potential's cell as it was.", "The formation energy leaves out zero-point energy, which matters with so much hydrogen, and in our tests those of compounds rich in N–H bonds lay 0.06 to 0.19 eV per atom below their measured enthalpies.", "The cohesive energy is relative to free atoms, and not to free molecules.", "An organic compound can lie far above the hull and still keep, since its bonds change only over high barriers.", "The groups are judged by their atoms' distances, and leave out bonds to metals.", "A label such as C1 counts that element's sites, in the structure's order.", "The formation energy is relative to graphite, H₂ molecules, O₂ molecules, N₂ molecules, solid Br₂ and Cl₂ molecules.", "Our list of phases has no other structure of this formula, so none was compared.", "In a crystal of molecules, the gap in r²SCAN+rVV10 was typically 35 to 45% narrower than by G₀W₀ in our tests."], "structure": {"cell": {"a": 8.077, "b": 13.69, "c": 8.388, "beta": 116.02}, "sites": [["C", "2a", 0.0278, 0, 0.2651], ["C", "2a", 0.0419, 0.8007, 0.6067], ["C", "2a", 0.0472, 0.5638, 0.043], ["C", "2a", 0.0939, 0.5524, 0.9019], ["C", "2a", 0.1089, 0.1497, 0.4678], ["C", "2a", 0.1537, 0.6155, 0.1965], ["C", "2a", 0.1829, 0.0638, 0.4052], ["C", "2a", 0.1958, 0.3055, 0.0727], ["C", "2a", 0.2616, 0.5947, 0.927], ["C", "2a", 0.2652, 0.3059, 0.9478], ["C", "2a", 0.2898, 0.357, 0.2291], ["C", "2a", 0.3163, 0.6567, 0.2108], ["C", "2a", 0.3747, 0.6454, 0.0792], ["C", "2a", 0.4267, 0.3576, 0.9852], ["C", "2a", 0.4486, 0.9611, 0.5752], ["C", "2a", 0.4503, 0.4059, 0.2548], ["H", "2a", 0.0548, 0.4698, 0.6732], ["H", "2a", 0.066, 0.3418, 0.5], ["H", "2a", 0.0986, 0.9398, 0.2354], ["H", "2a", 0.1068, 0.8449, 0.7258], ["H", "2a", 0.0708, 0.2659, 0.0488], ["H", "2a", 0.1102, 0.6235, 0.3007], ["H", "2a", 0.1437, 0.775, 0.564], ["H", "2a", 0.1967, 0.2663, 0.824], ["H", "2a", 0.2709, 0.0907, 0.3461], ["H", "2a", 0.2431, 0.361, 0.3316], ["H", "2a", 0.2639, 0.0066, 0.6644], ["H", "2a", 0.5051, 0.6747, 0.0948], ["H", "2a", 0.4836, 0.3601, 0.8894], ["O", "2a", 0.0396, 0.2189, 0.345], ["O", "2a", 0.112, 0.1544, 0.6133], ["O", "2a", 0.5052, 0.9643, 0.4612], ["N", "2a", 0.2928, 0.0056, 0.5584], ["N", "2a", 0.4808, 0.9065, 0.864], ["Br", "2a", 0.1732, 0.0072, 0.9699], ["Br", "2a", 0.3455, 0.5822, 0.7492], ["Cl", "2a", 0.4493, 0.7252, 0.3975]], "relaxed_in": "r²SCAN+rVV10", "before_relaxation": {"source": "a measured one from the Crystallography Open Database", "space_group": "P2_1", "cell": {"a": 8.224, "b": 13.923, "c": 8.409, "beta": 115.93}, "sites": [["C", "2a", 0.0292, 0, 0.2711], ["C", "2a", 0.0376, 0.7967, 0.611], ["C", "2a", 0.0465, 0.5631, 0.0368], ["C", "2a", 0.0918, 0.5508, 0.8961], ["C", "2a", 0.111, 0.1479, 0.4697], ["C", "2a", 0.1501, 0.6137, 0.1892], ["C", "2a", 0.1829, 0.0625, 0.4072], ["C", "2a", 0.2119, 0.305, 0.0744], ["C", "2a", 0.2566, 0.5915, 0.9228], ["C", "2a", 0.2801, 0.3061, 0.9504], ["C", "2a", 0.3036, 0.3553, 0.23], ["C", "2a", 0.3096, 0.6528, 0.2041], ["C", "2a", 0.3678, 0.6413, 0.0733], ["C", "2a", 0.4371, 0.3577, 0.9878], ["C", "2a", 0.4427, 0.9604, 0.5754], ["C", "2a", 0.457, 0.4052, 0.2547], ["H", "2a", 0.0457, 0.4753, 0.6722], ["H", "2a", 0.0541, 0.332, 0.4887], ["H", "2a", 0.0839, 0.9439, 0.2404], ["H", "2a", 0.0921, 0.8394, 0.7135], ["H", "2a", 0.1048, 0.2704, 0.0532], ["H", "2a", 0.1124, 0.6213, 0.2803], ["H", "2a", 0.1314, 0.7733, 0.5785], ["H", "2a", 0.2207, 0.2724, 0.8419], ["H", "2a", 0.2604, 0.0866, 0.3515], ["H", "2a", 0.2613, 0.3555, 0.3185], ["H", "2a", 0.2618, 0.0014, 0.6488], ["H", "2a", 0.4803, 0.6668, 0.0868], ["H", "2a", 0.4836, 0.3579, 0.9024], ["O", "2a", 0.0459, 0.2163, 0.3454], ["O", "2a", 0.1106, 0.1534, 0.612], ["O", "2a", 0.4962, 0.9617, 0.4607], ["N", "2a", 0.2934, 0.006, 0.5617], ["N", "2a", 0.474, 0.9068, 0.8629], ["Br", "2a", 0.1714, 0.0081, 0.976], ["Br", "2a", 0.3418, 0.5783, 0.7464], ["Cl", "2a", 0.4409, 0.7208, 0.3902]]}}, "values": {"formation_energy_eV_per_atom": -0.176, "energy_above_hull_meV_per_atom": 295, "cohesive_energy_eV_per_atom": 4.94, "band_gap_eV": 3.55, "gap_is_direct": true, "least_direct_gap_eV": 3.55, "density_g_per_cm3": 1.9, "volume_Å3_per_atom": 11.26, "magnetic_order": "none", "covalent_groups_of_non_metals_per_formula_unit": {"C16H13Br2ClN2O3": 1}, "dimensions_of_bonding": 0, "is_polar": true, "nearest_neighbours_Å": {"H–N": 1.01, "C–H": 1.08, "C–O": 1.21, "C–N": 1.33, "C–C": 1.39, "C–Cl": 1.73, "C–Br": 1.9}, "neighbours": {"C1": "2 H at 1.09 Å (108° apart) and 2 C at 1.50 and 1.56 Å (C–C–C 115°)", "C2": "3 H at 1.09 Å and 1 O at 1.44 Å", "C3 and C9": "2 C at 1.39 to 1.40 Å (123 to 124° apart) and 1 Br at 1.90 Å", "C4": "3 C (2 at 1.40 and 1 at 1.50 Å)", "C5": "2 O at 1.21 and 1.33 Å (124° apart) and 1 C at 1.51 Å", "C6, C8, C10, C11 and C13": "1 H at 1.08 Å and 2 C at 1.39 Å (C–C–C 118 to 119°)", "C7": "1 H at 1.09 Å, 1 N at 1.44 Å and 2 C at 1.51 and 1.56 Å", "C12": "2 C at 1.39 Å (122° apart) and 1 Cl at 1.73 Å", "C14": "1 H at 1.09 Å, 1 N at 1.33 Å and 1 C at 1.39 Å (N–C–C 123°)", "C15": "1 O at 1.23 Å, 1 N at 1.35 Å and 1 C at 1.50 Å", "C16": "1 N at 1.34 Å and 2 C at 1.39 and 1.50 Å", "H1, H2, H3, H4, H5, H6, H7, H8, H9, H10, H12 and H13": "1 C at 1.08 to 1.09 Å", "H11": "1 N at 1.01 Å, facing 1 Br at 2.96 Å (N–H···Br 179°), with 1 N to the side at 2.28 Å (N–H···N 104°)", "O1": "2 C at 1.33 and 1.44 Å (115° apart)", "O2 and O3": "1 C at 1.21 to 1.23 Å", "N1": "1 H at 1.01 Å and 2 C at 1.35 and 1.44 Å (C–N–C 122°)", "N2": "2 C at 1.33 and 1.34 Å (117° apart)", "Br1 and Br2": "1 C at 1.90 Å", "Cl": "1 C at 1.73 Å"}, "lowest_mixture_of_other_formulas": [{"formula": "C", "share_of_atoms": 0.419}, {"formula": "NH4Br", "space_group": "P-43m", "share_of_atoms": 0.324, "formation_energy_eV_per_atom": -0.6, "structure_is_from": "the Materials Project"}, {"formula": "(H3O)Cl·2H2O", "space_group": "Cc", "share_of_atoms": 0.149, "formation_energy_eV_per_atom": -1.036, "structure_is_from": "the Materials Project"}, {"formula": "(H3O)Cl", "space_group": "R3m", "share_of_atoms": 0.068, "formation_energy_eV_per_atom": -0.969, "structure_is_from": "the Materials Project"}, {"formula": "CO2", "space_group": "Pa-3", "share_of_atoms": 0.041, "formation_energy_eV_per_atom": -1.384, "structure_is_from": "the Materials Project"}], "energy_above_that_mixture_meV_per_atom": 295}, "measured": ["Measured at 150 K: a = 8.224 Å, b = 13.923 Å, c = 8.409 Å and β = 115.93° (Chemical Science, 2019; COD 1552166). The relaxed volume is 3.8% smaller. In the measured cell, the relaxed fractional coordinates put every atom but H within 0.13 Å of its measured place, and every H within 0.28 Å. A measured place of H is often rough, above all where it was found with X-rays, which hardly see H and put it too near the atom that it is bonded to."], "notes_on_the_results": {"notes": ["DFT reaches this structure both by itself and after a learned potential has taken the relaxation's first steps. No distortion of lower symmetry was looked for, except any that an order of spins or orbitals brings, so the crystal may be unstable against one.", "The strongest bonds, judged by their lengths, form separate C₁₆H₁₃O₃N₂Br₂Cl groups, and the shortest contact between those is H–O at 2.21 Å. Between atoms other than H it is O–Br at 3.01 Å.", "No moments survive from a start with parallel spins.", "The band gap is direct, at Γ. The conduction bands are as low at the zone-boundary point k = (0.5, 0, −0.5), to within 0.01 eV. Here k is in the reciprocal axes of the conventional cell."]}, "run_times": {"relaxation_and_ground_state": ["The learned potential PET-MAD, first guess at the structure, which DFT may not use (74 atoms): 34 s on 4 vCPUs (Intel Xeon).", "r²SCAN+rVV10 single point, 2 runs (74 atoms, 12 k-points, spin-polarised): 32 to 41 s each on 16 vCPUs (Intel Xeon).", "r²SCAN+rVV10 relaxation, 3 runs (74 atoms): from 67 s (48 k-points, 2 steps) to 71 s (12 k-points, 16 steps) on 16 vCPUs (Intel Xeon), summing to 3.4 min.", "r²SCAN+rVV10 single point with band energies, 2 runs (74 atoms, 12 k-points): 34 s (bands at 18 k-points) and 94 s (bands at 48 k-points) on 16 vCPUs (Intel Xeon).", "Together these used 1.8 vCPU-hours."]}}